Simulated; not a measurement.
{"formula": "WMoSeS3", "space_group": "P-6m2", "property": "spin–orbit splittings at the band edges", "method": {"name": "r²SCAN with spin–orbit coupling", "program": "dft", "known_error": "In our tests on 11 semiconductors with no atom heavier than tellurium, r²SCAN's split-off energies were typically 5% under the measured ones (in Carrier and Wei, arXiv:cond-mat/0403409), while its gaps are usually too narrow, and its spin splittings have had only one test against measurement (Sakano et al., arXiv:1205.3005)."}, "notes": ["The bands, and so the gap, were made self-consistent with spin–orbit coupling, with no atom moved."], "caution": "The crystal's structure or ground state is in some doubt; see the notes after the results.", "values": {"r²SCAN_gap_without_the_coupling_eV": 0.79, "r²SCAN_gap_with_the_coupling_eV": 0.78, "valence_top_at": "Γ", "conduction_bottom_at": "K", "valence_spin_splitting_meV": 0, "valence_spin_splitting_coefficient_α_eV_Å": "under 0.05", "conduction_spin_splitting_meV": 3}, "structure": {"cell": {"a": 3.201, "c": 25.282}, "sites": [["W", "2g", 0, 0, 0.2455], ["Mo", "1c", "1/3", "2/3", 0], ["Mo", "1d", "1/3", "2/3", 0.5], ["Se", "2g", 0, 0, 0.433], ["S", "2g", 0, 0, 0.0612], ["S", "2h", "1/3", "2/3", 0.1841], ["S", "2h", "1/3", "2/3", 0.3069]], "relaxed_in": "r²SCAN+rVV10", "starting_structure": "a calculated one from the Alexandria database"}, "ground_state": {"method": "r²SCAN+rVV10", "program": "dft", "energy_above_hull_meV_per_atom": 10, "magnetic_order": "none"}, "notes_on_the_results": {"notes": ["Without the coupling, neither edge is a threefold level that lies clear of the other bands, so no split-off energy is given.", "Spins at the valence edge: the band's two branches lie within 1 meV of each other. Near Γ they have no splitting that is linear in k, or one with a coefficient under 0.05 eV Å.", "Spins at the conduction edge: the band's two branches lie 3.0 meV apart. The edge is a valley away from the k-points at which time reversal makes them meet, so it has no linear coefficient.", "The remaining notes are on the crystal's structure and ground state.", "The crystal's relaxation began in space group P3m1 with 12 atoms in the primitive cell, and ended within 0.03 Å of the higher symmetry of space group P-6m2.", "At its size, the gap in r²SCAN+rVV10 is typically 20 to 40% too narrow, by our tests, and can be under half the real one."]}, "run_times": {"this_property": ["r²SCAN single point, 2 runs (12 atoms): 7 s (49 k-points) and 17 s (288 k-points) on 4 vCPUs (AMD EPYC).", "r²SCAN single point with band energies (12 atoms, 200 k-points, bands at 91 k-points): 16 s on 16 vCPUs (AMD EPYC).", "r²SCAN single point with band energies, 2 runs (12 atoms, 200 k-points): 17 s (bands at 21 k-points) and 20 s (bands at 25 k-points) on 4 vCPUs (AMD EPYC).", "r²SCAN+SOC single point with band energies (12 atoms, 162 k-points, with a search for the band edges over many further k-points): 26 s on 16 vCPUs (AMD EPYC).", "Together these used 15 vCPU-minutes."]}}